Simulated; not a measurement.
{"formula": "YMg4Ag", "space_group": "Pmma", "property": "Bader charges", "method": {"name": "r²SCAN, with Bader's analysis of the density", "program": "our DFT code", "known_error": "In our tests on over 100 crystals, our DFT code's and VASP's mean charges of an element differed by 0.01 e in the median, and by about 0.3 e at most, in perchlorates, where our DFT code's match a calculation with all the electrons."}, "notes": ["Sites are numbered by element in the order of the structure's list, and are given only where an element's atoms differ by 0.05 e or more.", "A Bader charge is not an oxidation state: in a salt it's usually smaller, and in an alloy it also counts how the atoms share the space.", "Our own script averages the atoms' charges, and gives any maximum of the density on a bond between two like atoms of a non-metal or metalloid to those atoms.", "Electrons between the atoms, as in an electride, count as an atom's unless the density has a maximum there."], "structure": {"cell": {"a": 8.664, "b": 4.179, "c": 7.694}, "sites": [["Y", "2e", 0.25, 0, 0.3921], ["Mg", "2a", 0, 0, 0], ["Mg", "2f", 0.25, 0.5, 0.0571], ["Mg", "4j", 0.0545, 0.5, 0.689], ["Ag", "2e", 0.25, 0, 0.7905]], "relaxed_in": "r²SCAN", "starting_structure": "a calculated one from the Alexandria database"}, "values": {"mean_charges_e": {"Y": 1.3, "Mg": 0.68, "Ag": -3.68}, "charges_of_unlike_sites_e": {"Mg1": 1.12, "Mg2": 0.01, "Mg3": 0.79}, "mean_basin_volumes_Å3": {"Y": 22.4, "Mg": 15.6, "Ag": 50.8}, "electrons_outside_the_atoms_per_formula_unit": 0.32}, "ground_state": {"method": "r²SCAN", "program": "our DFT code", "energy_above_hull_meV_per_atom": 23, "magnetic_order": "none"}, "notes_on_the_results": {"notes": ["The density has maxima away from the nuclei, whose 0.32 electrons per formula unit belong to no atom.", "The basins leave out 3% of the cell, where the density is under 0.001 electrons per bohr³ or belongs to no atom.", "The remaining notes are on the crystal's structure and ground state.", "The crystal lies 23 meV per atom above another structure of this formula, one built by analogy with a form of LaMg₄Cu, in space group P-62m."]}, "run_times": {"this_property": ["Our DFT code, r²SCAN single point with Bader charges (12 atoms, 320 k-points): 12 s on 16 vCPUs (AMD EPYC)."]}}